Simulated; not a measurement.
{"formula": "BaMg2N2", "space_group": "P-3m1", "property": "effective masses", "method": {"name": "r²SCAN without spin–orbit coupling or phonons, as the bare bands' conductivity masses, averaged over each edge's carriers at 300 K", "program": "The DFT code and BoltzTraP2 26.3.1", "known_error": "In our tests against HSE06 with spin–orbit coupling, r²SCAN's mean masses were 8% off for the electrons of 12 semiconductors and 13% off for the holes of nine, which were mostly too light."}, "notes": ["A carrier's mass is the harmonic mean over directions.", "The distance to the next band is the least at one k-point, among the states within 0.1 eV of the edge.", "The remaining notes are on the crystal's structure and ground state.", "The gap in r²SCAN is typically 20 to 30% too narrow, by our tests."], "structure": {"cell": {"a": 3.679, "c": 6.701}, "sites": [["Ba", "1a", 0, 0, 0], ["Mg", "2d", "1/3", "2/3", 0.3775], ["N", "2d", "1/3", "2/3", 0.7057]], "relaxed_in": "r²SCAN", "starting_structure": "a calculated one from the Open Quantum Materials Database"}, "values": {"electron_mass_mₑ": 0.55, "electron_masses_by_direction_mₑ": {"in the ab plane": 0.42, "along c": 1.6}, "electron_density_of_states_mass_mₑ": 1.4, "effective_density_of_conduction_states_at_300_K_per_cm3": 4.2e+19, "conduction_bottom_at": "M", "distance_to_the_next_conduction_band_eV": 3.43, "hole_mass_mₑ": 1.0, "hole_masses_by_direction_mₑ": {"in the ab plane": 1.4, "along c": 0.63}, "hole_density_of_states_mass_mₑ": 1.5, "effective_density_of_valence_states_at_300_K_per_cm3": 4.7e+19, "valence_top_at": "Γ", "distance_to_the_next_valence_band_eV": 0.03}, "ground_state": {"method": "r²SCAN", "program": "dft", "energy_above_hull_meV_per_atom": 79, "magnetic_order": "none"}, "run_times": {"this_property": ["r²SCAN single point with band energies, 5 runs (5 atoms, 144 k-points): from 7 s (bands at 283 k-points) to 9 s (bands at 320 k-points) on 4 vCPUs (AMD EPYC), summing to 40 s.", "BoltzTraP2, band interpolation and Boltzmann transport (5 atoms, 5 bands, 580 irreducible k-points): 17 s on 4 vCPUs (AMD EPYC).", "Together these used 3.8 vCPU-minutes."]}}